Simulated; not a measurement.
{"molecule": "GaMe(OH)", "what": "The cross section and rate for the ionisation of hydroxo(methyl)gallium by electrons, with its polarisability, in the gas", "formula": "CH4GaO", "ligands": {"Me": "methyl", "OH": "hydroxo"}, "about": "Each species is calculated as one molecule in vacuum, in its lowest form found. Molecules are chosen to fill series, and some have never been made.", "series": ["The ions of MMe(OH), in the gas", "The ions of Ga(OH)X, in the gas", "The ions of GaMeX, in the gas", "The ions of GaMeₙ(OH), in the gas", "The ions of GaMe₂₋ₙ(OH)ₙ, in the gas", "The ions of GaMe(OH)ₙ, in the gas"], "method": {"structure": "The lowest form found of the neutral, a doublet, from starts that the learned potential OrbMol-v2 proposed. It was relaxed in ωB97X-D3(BJ), in PySCF.", "cross_section": "The binary-encounter-Bethe (BEB) model of Kim and Rudd (Phys. Rev. A 50, 3954), a formula with no fitted constant, on the binding and kinetic energies of Hartree–Fock orbitals from PySCF 2.15.1. Those are in def2-TZVP. The level with the largest share (99%) of the orbital that ωB97X-D3(BJ)'s ion lacks is moved to ωB97M-V's vertical ionisation energy, as is any that lies above that, and the others keep Hartree–Fock's energies, which are often too deep. The rates depend strongly on those levels, so they're rougher than the peak. It's the total over all the ions that a collision gives, but leaves out excitation followed by autoionisation. Orbitals of like energies are listed together. Atoms beyond Ne have that basis uncontracted, and SBKJC core potentials, after Huo and Kim (Chem. Phys. Lett. 319, 576). Ionisation from those cores is left out.", "on_G₀W₀'s_levels": "The same sum, on ωB97X-D3(BJ)'s orbitals in that basis, with their binding energies from PySCF's G₀W₀ (density-fitted, by analytic continuation), and with no level moved. Each estimates a band of the photoelectron spectrum, without spin–orbit coupling, though beyond about 20 eV a real band often breaks up into satellites. Levels that DFT puts deeper than 40 eV only keep DFT's energies, and are marked so. A level's make-up is Löwdin's, in the free atoms' orbitals. Each spin has levels of its own, which only roughly stand for the ion's multiplets.", "dipole_and_polarisability": "ωB97M-V without its VV10 term, in PySCF, with all electrons in x2c-TZVPPall and diffuse functions. The polarisability is the electronic part alone, from the dipole in small static fields."}, "checks_against_measurements": ["On 13 measured peak cross sections of main-group molecules (etchants, CO2 and halides of Si, Ga, Ge and Sn), BEB on Hartree–Fock's levels is off by a mean of 1.54 Å² (20.6%), and it misses the limits that were set beforehand (20% in values, 50% in their differences, and 85% of those with the right sign). Its mean signed error is -9.8%, and its largest is 3.71 Å². Its differences between related molecules are 38% off, and 10 of the 11 that are clearly not zero have the right sign. On those 13, BEB on G₀W₀'s levels is off by 22.7%, and misses the limits too. On 7 more (alcohols, oxides of nitrogen and C2H2), which are too few to judge, the two are off by 12.5% and 20.6%, or 16.1% and 19.5% with a rough value for SiMe4.", "The rates, and the cross sections away from the peak, aren't checked.", "On 240 measured photoelectron bands up to 20 eV, of 50 small closed-shell molecules with no metal (matched in order), G₀W₀ is off by a mean of 0.24 eV (1.6%) and at most 1.0 eV, which passes the limit of 3% that was set beforehand. On 58 measured first bands of closed shells, many with heavy atoms, G₀W₀ is off by a mean of 0.15 eV (1.3%) and at most 0.5 eV, which passes the limit of 3% that was set beforehand. Radicals' aren't checked.", "On 16 measured polarisabilities (of hydrides, halides, three metallocenes and OsO4), ωB97M-V is off by a mean of 0.31 Å³ (3.6%), which passes the limit of 6% that was set beforehand, as do its trends. It had no case like this one, so this counts as unchecked."], "vertical_ionisation_energy_eV": {"ωB97M-V": 7.75, "PBE0-D3(BJ)": 7.76, "r²SCAN-D4": 7.81, "B2GP-PLYP-D3(BJ)": 7.7, "CCSD(T)": 7.72}, "Hartree–Fock_orbitals_[binding_eV,kinetic_eV,electrons]": [[8.3, 28.2, 1, "moved to the ionisation energy"], [11.3, 36.5, 1], [12.6, 41.5, 1], [12.8, 58.4, 2], [13.7, 52.5, 1], [14.8, 48.9, 1], [15.1, 26.7, 4], [17.6, 50.8, 2], [24.9, 36.1, 1], [25.4, 38.5, 1], [31.7, 345.8, 10], [35.1, 95.2, 2], [122.9, 166.7, 6], [178.9, 88.6, 2], [305.1, 435.9, 2], [558.5, 794.5, 2]], "BEB_cross_section_Å²": {"8 eV": 0.0323, "10 eV": 0.302, "12 eV": 0.577, "15 eV": 1.23, "20 eV": 2.91, "30 eV": 5.24, "50 eV": 7.27, "70 eV": 7.79, "100 eV": 7.71, "200 eV": 6.37, "500 eV": 3.99, "1000 eV": 2.52}, "its_peak": {"eV": 79, "Å²": 7.83}, "BEB_rate_coefficient_for_Maxwellian_electrons_m³_per_s": {"kT = 2 eV": {"value": 3.5e-16, "with_the_methods'_highest_and_lowest_ionisation_energies": [3.4e-16, 3.6e-16]}, "kT = 3 eV": {"value": 2.1e-15, "with_the_methods'_highest_and_lowest_ionisation_energies": [2e-15, 2.1e-15]}, "kT = 5 eV": {"value": 1.1e-14, "with_the_methods'_highest_and_lowest_ionisation_energies": [1.1e-14, 1.1e-14]}, "kT = 10 eV": {"value": 5.5e-14, "with_the_methods'_highest_and_lowest_ionisation_energies": [5.4e-14, 5.5e-14]}}, "on_G₀W₀'s_levels": {"G₀W₀_levels_[binding_eV,kinetic_eV,electrons,make-up]": [[7.8, 33.0, 1, "34% Ga 4p, 30% Ga 4s"], [10.9, 46.0, 1, "39% C 2p, 38% O 2p"], [11.4, 59.8, 2, "92% O 2p"], [11.6, 49.6, 1, "43% O 2p, 38% C 2p"], [12.6, 49.1, 1, "53% O 2p"], [13.3, 48.1, 1, "48% O 2p"], [14.3, 27.5, 4, "57% C 2p, 36% H 1s"], [16.4, 52.3, 2, "61% O 2p"], [22.3, 49.1, 2, "48% C 2s, 37% H 1s"], [26.1, 347.3, 10, "98% Ga 3d"], [30.0, 81.6, 2, "71% O 2s"], [104.9, 165.6, 6, "100% Ga 3p", "DFT's"], [155.8, 87.9, 2, "99% Ga 3s", "DFT's"], [279.3, 435.5, 2, "99% C 1s", "DFT's"], [522.2, 793.9, 2, "100% O 1s", "DFT's"]], "BEB_cross_section_Å²": {"8 eV": 0.0228, "10 eV": 0.263, "12 eV": 0.585, "15 eV": 1.48, "20 eV": 3.34, "30 eV": 5.88, "50 eV": 8.09, "70 eV": 8.64, "100 eV": 8.54, "200 eV": 7.09, "500 eV": 4.46, "1000 eV": 2.82}, "its_peak": {"eV": 78, "Å²": 8.68}, "BEB_rate_coefficient_for_Maxwellian_electrons_m³_per_s": {"kT = 2 eV": 3.6e-16, "kT = 3 eV": 2.3e-15, "kT = 5 eV": 1.3e-14, "kT = 10 eV": 6.1e-14}, "agreement": "Its first level, at 7.80 eV, is 1% above ωB97M-V's vertical ionisation energy. Its peak is 11% above that on Hartree–Fock's levels, and its rate at kT = 3 eV is 9% above theirs."}, "in_ωB97M-V": {"dipole_moment_D": 1.36, "mean_polarisability_Å³": 8.19}, "atoms_in_ωB97X-D3(BJ)_Å": "Ga 0.000 0.000 0.000; C 0.727 1.421 -1.195; H 1.358 2.075 -0.590; H 1.305 0.986 -2.010; H -0.100 1.996 -1.618; O 0.272 0.332 1.755; H -0.069 -0.325 2.367", "run_times": ["ωB97X-D3(BJ) relaxations of a neutral species, with its vibrations, and its single points in four functionals and with spin–orbit coupling, and its ions at that structure, its Hartree–Fock orbitals and its dipole in small fields, in PySCF (7 atoms): 228 s on 4 vCPUs (AMD EPYC).", "ωB97X-D3(BJ) single points of a neutral and its cation, with the neutral's Hartree–Fock orbitals and G0W0 levels, in PySCF (7 atoms): 53 s on 4 vCPUs (AMD EPYC)."]}